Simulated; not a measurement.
{"formula": "GdAs", "space_group": "Fm-3m", "property": "relaxed structure and ground state", "method": {"name": "revPBE+D3", "program": "dft", "in_general": "The crystal is relaxed with density functional theory in a plane-wave PAW code, using revPBE+D3, with spin. That is revPBE, a GGA functional, with the D3(BJ) correction for dispersion forces. DFT starts from a learned potential's guess (PET-MAD or PET-OMat) where that lies near the starting structure, and from the starting structure too where the guess goes far. A few collinear magnetic orders are tried wherever a moment survives, and the relaxation keeps the starting symmetry unless such an order lowers it. All this is at 0 K, for perfectly ordered crystals, without zero-point energy, spin–orbit coupling or a Hubbard U."}, "caution": "Some of these results are doubtful; see the notes after them.", "values": {"volume_Å3_per_atom": 24.15, "density_g_per_cm3": 7.98, "formation_energy_eV_per_atom": -1.579, "band_gap_eV": 0.0, "magnetic_order": "ferromagnetic", "net_spin_moment_μB_per_formula_unit": 6.99, "largest_atomic_spin_moment_μB": 6.94}, "structure": {"cell": {"a": 5.781}, "sites": [["Gd", "4a", 0, 0, 0], ["As", "4b", 0.5, 0.5, 0.5]], "relaxed_in": "revPBE+D3", "starting_structure": "a measured one from the Crystallography Open Database", "before_relaxation": {"space_group": "Fm-3m", "cell": {"a": 5.854}, "sites": [["Gd", "4a", 0, 0, 0], ["As", "4b", 0.5, 0.5, 0.5]]}}, "measured": ["Measured at an unlisted temperature: a = 5.854 Å (Wyckoff, Crystal Structures, volume 1, 1963; COD 9008637). The relaxed volume is 3.7% smaller."], "notes_on_the_results": {"notes": ["Relaxed GdAs: space group Fm-3m, 2 atoms in the primitive cell, 24.15 Å³ per atom, 7.98 g/cm³", "Neighbours: Gd has 6 As at 2.89 Å [GdAs₆ octahedron]. As has 6 Gd at 2.89 Å.", "Formation energy: −1.579 eV per atom, from hcp Gd (space group P6_3/mmc, antiferromagnetic in revPBE+D3, unlike the real metal) and grey As (space group R-3m).", "Magnetism: undecided, since the lowest states are too close to rank with confidence. One has opposed spins and no net moment, and the results here are for another, which is ferromagnetic, with a net moment of 6.99 μB per formula unit (μ₀M = 1.686 T). The moments within atomic spheres, whose radii are about 0.4 of each atom's shortest bond and so grow with it, are Gd 6.94, As −0.07 μB.", "This is the lowest state found from four collinear starts. On the structure relaxed from parallel spins, rougher runs with fewer k-points give the states these energies in meV per Gd, by the share of Gd–Gd pairs that are opposed: parallel, 0; half at 4.09 Å and all at 5.78 Å, +3.0; 2/3 at 4.09 Å and none at 5.78 Å, +3.5; 2/3 at 4.09 Å and 1/3 at 5.78 Å, +5.4. With each relaxed and with the full k-points, the best other state lies 2.7 meV per Gd higher.", "Band gap (revPBE+D3): none, so it is a metal. Its electrons could fill whole bands, but these overlap the next by at least 1.24 eV. The density of states at the Fermi level, averaged over about 0.1 eV, is 0.10 per eV per atom. Its spin polarisation is 39%, in favour of the majority spin."]}, "run_times": {"this_calculation": ["revPBE+D3 single point, 6 runs (spin-polarised): from 3 s (2 atoms, 6×6×6 k-mesh) to 10 s (8 atoms, 432 k-points, light settings) on 4 vCPUs (AMD EPYC), summing to 30 s.", "revPBE+D3 relaxation, 2 runs (2 atoms, spin-polarised, 4 steps): 6 s (12×12×12 k-mesh) and 8 s (16×16×16 k-mesh) on 4 vCPUs (AMD EPYC).", "revPBE+D3 relaxation (4 atoms, 2,048 k-points, spin-polarised, 4 steps): 7 s on 16 vCPUs (AMD EPYC).", "revPBE+D3 single point with band energies (2 atoms, 16×16×16 k-mesh, bands at 145 k-points, spin-polarised): 7 s on 4 vCPUs (AMD EPYC).", "s-dftd3, D3 dispersion energies at several volumes (2 atoms): 1 s on 4 vCPUs (AMD EPYC).", "Together these used 5.3 vCPU-minutes."]}}